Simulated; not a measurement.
{"formula": "Y2InS", "space_group": "R-3m", "property": "electric field gradients and quadrupole couplings", "method": {"name": "r²SCAN+rVV10", "program": "dft", "known_error": "In our tests on 74 crystals, 83 quadrupole couplings of various elements lay typically 10% from the measured ones, and within 25% four times in five, though small ones can be far off."}, "notes": ["The gradients are for atoms at rest. Vzz is the tensor's principal value of largest size. A coupling is the size of eQVzz/h, for the isotope's tabulated quadrupole moment Q (Stone, IAEA, INDC(NDS)-0833, 2021).", "Spin–orbit coupling is left out, which can move the gradients at and beside In. In our tests it moved some heavy elements' by next to nothing, and Bi's in Bi₂Se₃ by over half."], "caution": "Some of these results are doubtful; see the notes after them.", "structure": {"cell": {"a": 3.833, "c": 23.349}, "sites": [["Y", "6c", 0, 0, 0.2358], ["In", "3a", 0, 0, 0], ["S", "3b", 0, 0, 0.5]], "relaxed_in": "r²SCAN+rVV10", "starting_structure": "a calculated one from the Alexandria database"}, "values": {"sites": {"Y": {"Vzz_1e21_V_per_m2": 0.99, "asymmetry": 0.0}, "In": {"Vzz_1e21_V_per_m2": -26.4, "asymmetry": 0.0, "Vzz_axis": "along c", "isotope": "115In", "quadrupole_coupling_size_MHz": 492, "highest_NQR_line_MHz": 82.0}, "S": {"Vzz_1e21_V_per_m2": -0.42, "asymmetry": 0.0, "isotope": "33S", "quadrupole_coupling_size_MHz": 0.702, "highest_NQR_line_MHz": 0.351}}}, "ground_state": {"method": "r²SCAN+rVV10", "program": "dft", "energy_above_hull_meV_per_atom": 33, "magnetic_order": "none"}, "notes_on_the_results": {"notes": ["By Löwdin's projections, In's p orbital along the axis of Vzz holds 1.07 electrons, and the two across it 0.65 each on average. These counts move charge from anions to cations, so they compare only between sites with like neighbours, and to about 0.03 electron. In our tests such counts followed large changes of a gradient, but not always those of about 10%.", "At Y and S, a coarser mesh of k-points may change the gradient by up to a quarter, or by 0.04 × 10²¹ V/m² where it is small."]}, "run_times": {"this_property": ["r²SCAN+rVV10 single point with electric field gradients, 2 runs (4 atoms): 12 s (4,624 k-points) and 19 s (10,800 k-points) on 16 vCPUs (AMD EPYC).", "r²SCAN+rVV10 single point (4 atoms, 2,700 k-points): 25 s on 4 vCPUs (AMD EPYC).", "Together these used 9.9 vCPU-minutes."]}}